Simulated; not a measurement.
{"formula": "Hf5Co2Bi2", "space_group": "Cmce", "property": "magnetic ground state among collinear orders", "method": {"name": "r²SCAN", "program": "dft", "known_error": "On metals of V to Ni other than oxides and halides in our tests, it told rightly whether a magnet has a net moment or is an antiferromagnet in 82 of 96, made strong magnets' net moments 14% too large on average, and gave moments to 13 of 22 that have no magnetic order. Its competing phases and elements may have used any of our builds. Put on one zero, their energies agreed within 0.13 meV per atom in nine of ten, but about one magnetic run in fifty ended in another state."}, "notes": ["The values leave out spin–orbit coupling.", "r²SCAN puts the magnetic metals Cr, Fe and Co too low in energy beside many of their compounds, so one that has been made can seem unstable, most of all where that element is among its competing phases."], "values": {"magnetic_order": "none", "kind_of_order_is_decided_in_this_method": true, "net_moment_μB_per_formula_unit": 0.0}, "structure": {"cell": {"a": 14.559, "b": 7.191, "c": 7.281}, "sites": [["Hf", "4a", 0, 0, 0], ["Hf", "16g", 0.1057, 0.1574, 0.3376], ["Co", "8f", 0, 0.1335, 0.6297], ["Bi", "8d", 0.2125, 0, 0]], "relaxed_in": "r²SCAN", "starting_structure": "a calculated one from the Alexandria database"}, "ground_state": {"method": "r²SCAN", "program": "dft", "energy_above_hull_meV_per_atom": 50}, "notes_on_the_results": {"notes": ["No lower state came from starting with parallel or opposed spins."]}}